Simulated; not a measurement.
{"formula": "Sr2Rh4Sn3Sb", "space_group": "P-4m2", "property": "plasma frequency and Fermi velocity", "method": {"name": "r²SCAN", "program": "The DFT code and BoltzTraP2 26.3.1", "known_error": "In our tests on 28 metals, its plasma frequencies missed the measured ones by 13% in the median and were mostly too high, most of all in the magnets Fe and FeSn, at 1.7 and 2.6 times the measured."}, "notes": ["BoltzTraP2 interpolated the bands from 228 irreducible k-points. The sums over the Fermi surface are at 300 K, without spin–orbit coupling. The plasma frequency is Drude's, unscreened. All electrons are taken to have one mean free path λ, which isn't calculated. Correlations that make electrons heavier are left out."], "structure": {"cell": {"a": 4.571, "c": 10.619}, "sites": [["Sr", "2g", 0, 0.5, 0.2461], ["Rh", "1a", 0, 0, 0], ["Rh", "1b", 0.5, 0.5, 0], ["Rh", "2g", 0, 0.5, 0.6256], ["Sn", "1c", 0.5, 0.5, 0.5], ["Sn", "2g", 0, 0.5, 0.8747], ["Sb", "1d", 0, 0, 0.5]], "relaxed_in": "r²SCAN", "starting_structure": "a calculated one from the Alexandria database"}, "values": {"plasma_frequency_eV": 3.49, "rms_fermi_velocity_1e5_m_per_s": 4.54, "resistivity_times_mean_free_path_1e-16_ohm_m2": 19.8, "lowest_plasma_frequency_eV": 2.13, "highest_plasma_frequency_eV": 4.01, "resistivity_times_mean_free_path_along_best_axis_1e-16_ohm_m2": 15.0, "resistivity_times_mean_free_path_along_worst_axis_1e-16_ohm_m2": 56.3}, "ground_state": {"method": "r²SCAN", "program": "dft", "energy_above_hull_meV_per_atom": 17, "magnetic_order": "none"}, "notes_on_the_results": {"notes": ["The plasma frequency is 4.01 eV in the ab plane and 2.13 along c, with a root mean square of 3.49. On their own k-mesh, these sums have 0.50 states per eV and atom at the Fermi level.", "The resistivity times λ is 15.0 × 10⁻¹⁶ Ω m² in the ab plane and 56.3 along c, with a harmonic mean of 19.8."]}, "run_times": {"this_property": ["r²SCAN single point with band energies (10 atoms, 196 k-points, bands at 40 k-points): 30 s on 4 vCPUs (AMD EPYC).", "r²SCAN single point with band energies, 4 runs (10 atoms, 196 k-points): from 16 s (bands at 228 k-points) to 44 s (bands at 320 k-points) on 16 vCPUs (AMD EPYC), summing to 1.9 min.", "BoltzTraP2, band interpolation and Boltzmann transport, 3 runs (10 atoms): from 5 s (11 bands, 105 irreducible k-points) to 6 s (9 bands, 40 irreducible k-points) on 4 vCPUs (Intel Xeon), summing to 16 s.", "Together these used 34 vCPU-minutes."]}}